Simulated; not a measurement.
{"formula": "SrCa2Mg2Ga2", "space_group": "R-3m", "property": "Bader charges", "method": {"name": "r²SCAN, with Bader's analysis of the density", "program": "our DFT code", "known_error": "In our tests on over 100 crystals, our DFT code's and VASP's mean charges of an element differed by 0.01 e in the median, and by about 0.3 e at most, in perchlorates, where our DFT code's match a calculation with all the electrons."}, "notes": ["A Bader charge is not an oxidation state: in a salt it's usually smaller, and in an alloy it also counts how the atoms share the space.", "Our own script averages the atoms' charges, and gives any maximum of the density on a bond between two like atoms of a non-metal or metalloid to those atoms.", "Electrons between the atoms, as in an electride, count as an atom's unless the density has a maximum there."], "structure": {"cell": {"a": 4.875, "c": 28.958}, "sites": [["Sr", "3a", 0, 0, 0], ["Ca", "6c", 0, 0, 0.1308], ["Mg", "6c", 0, 0, 0.4095], ["Ga", "6c", 0, 0, 0.25]], "relaxed_in": "r²SCAN", "starting_structure": "a calculated one from the Alexandria database"}, "values": {"mean_charges_e": {"Sr": 1.32, "Ca": 1.24, "Mg": 1.11, "Ga": -3.0}, "mean_basin_volumes_Å3": {"Sr": 23.6, "Ca": 17.3, "Mg": 13.7, "Ga": 56.6}}, "ground_state": {"method": "r²SCAN", "program": "our DFT code", "energy_above_hull_meV_per_atom": 46, "magnetic_order": "none"}, "run_times": {"this_property": ["Our DFT code, r²SCAN single point with Bader charges (7 atoms, 500 k-points): 17 s on 4 vCPUs (AMD EPYC)."]}}